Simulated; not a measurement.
{"formula": "HgSn2As2", "space_group": "R-3m", "property": "orbital make-up of the electronic states", "method": {"name": "r²SCAN+rVV10, with Löwdin's projections of the states", "program": "our DFT code", "known_error": "In our tests on 61 crystals, our DFT code and VASP agreed within 0.05 eV on a centre and 1 point on a share nine times in ten, but another choice of orbitals often changes a share by 10 to 60% of itself, and typically moves a centre by 0.1 eV, or by 0.3 for an early metal's d and 0.7 for a metal's p."}, "notes": ["Our DFT code projects the states on free atoms' orbitals, made orthogonal by Löwdin's method, and our own script averages over energy, so counts and shares are approximate.", "A shell's centre is the mean energy of the middle 80% of its filled states, over all its element's atoms, and its marks are the means around their 10% and 90% points. Its count includes its share of the bonds, so a formally empty shell has one too.", "Energies are from the Fermi level, and states are counted down to −17 eV. A shell may have gaps between its marks, so its centre is a mean and needn't be a level. Weight in a distant band can pull a mark far out, and the centre too.", "Densities of states are of both spins, and are converged to about 5%, except beside narrow peaks and in dips. Those at the Fermi level are averaged over about 0.1 eV, so beside a steep edge they take in its tail.", "The rest of the states lies in shells that aren't named, such as most elements' outer s, or in no orbital, as between the atoms. Most metals' empty p shells aren't projected on, so their neighbours' counts and shares take in part of that weight.", "These states are calculated without spin–orbit coupling, which would split Hg 5d and Sn 5p."], "values": {"filled_shells": {"Hg 5d": {"electrons_per_atom": 9.9, "centre_eV": -7.14, "lower_mark_eV": -7.7, "upper_mark_eV": -6.6}, "Sn 5s": {"electrons_per_atom": 1.5, "centre_eV": -7.02, "lower_mark_eV": -11.5, "upper_mark_eV": -2.2}, "Sn 5p": {"electrons_per_atom": 2.5, "centre_eV": -3.43, "lower_mark_eV": null, "upper_mark_eV": -0.7}, "As 4s": {"electrons_per_atom": 1.7, "centre_eV": -10.44, "lower_mark_eV": -12.3, "upper_mark_eV": -4.5}, "As 4p": {"electrons_per_atom": 3.4, "centre_eV": -2.86, "lower_mark_eV": -7.0, "upper_mark_eV": -0.8}}, "states_at_the_fermi_level_per_eV_per_atom": 0.29, "mean_states_per_eV_per_atom_in_ranges_from_the_fermi_level": {"−1.5 to 0 eV": 0.5, "−0.3 to 0 eV": 0.3, "0 to 0.3 eV": 0.32, "0 to 1.5 eV": 0.28}, "shares_at_the_fermi_level_percent": {"As 4p": 39, "Sn 5p": 33, "Sn 5s": 12, "As 4s": 4, "Hg 5d": 1, "the rest": 11}, "states_at_the_fermi_level_per_eV_per_atom_of_its_element": {"Hg 5d": 0.019, "Sn 5s": 0.086, "Sn 5p": 0.23, "As 4s": 0.027, "As 4p": 0.28}}, "structure": {"cell": {"a": 4.022, "c": 27.169}, "sites": [["Hg", "3a", 0, 0, 0], ["Sn", "6c", 0, 0, 0.4102], ["As", "6c", 0, 0, 0.2079]], "relaxed_in": "r²SCAN+rVV10", "starting_structure": "a calculated one from the Alexandria database"}, "ground_state": {"method": "r²SCAN+rVV10", "program": "our DFT code", "energy_above_hull_meV_per_atom": 93, "magnetic_order": "none"}, "notes_on_the_results": {"notes": ["Part of Sn 5p lies far down, among the s bands, which pull its lower mark down to −9.9 eV, so that isn't given as a value.", "Within 1.5 eV of the Fermi level the density of states, per eV and atom and averaged over about 0.1 eV, is highest (0.66) at −1.45 eV. Within 1.5 eV of the Fermi level it is lowest (0.23) at +0.80 eV."]}, "run_times": {"this_property": ["Our DFT code, r²SCAN+rVV10 single point with density of states (5 atoms, 10×10×10 k-mesh, 19×19×19 k-mesh for the density of states): 22 s on 16 vCPUs (AMD EPYC)."]}}